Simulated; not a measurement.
{"formula": "Sc6HfZr3", "space_group": "P2_1/m", "property": "orbital make-up of the electronic states", "method": {"name": "r²SCAN, with Löwdin's projections of the states", "program": "our DFT code", "known_error": "In our tests on 61 crystals, our DFT code and VASP agreed within 0.05 eV on a centre and 1 point on a share nine times in ten, but another choice of orbitals often changes a share by 10 to 60% of itself, and typically moves a centre by 0.1 eV, or by 0.3 for an early metal's d and 0.7 for a metal's p."}, "notes": ["Our DFT code projects the states on free atoms' orbitals, made orthogonal by Löwdin's method, and our own script averages over energy, so counts and shares are approximate.", "A shell's centre is the mean energy of the middle 80% of its filled states, over all its element's atoms, and its marks are the means around their 10% and 90% points. Its count includes its share of the bonds, so a formally empty shell has one too.", "Energies are from the Fermi level, and states are counted down to −17 eV. A shell may have gaps between its marks, so its centre is a mean and needn't be a level. Weight in a distant band can pull a mark far out, and the centre too.", "Densities of states are of both spins, and are converged to about 5%, except beside narrow peaks and in dips. Those at the Fermi level are averaged over about 0.1 eV, so beside a steep edge they take in its tail.", "The rest of the states lies in shells that aren't named, such as most elements' outer s, or in no orbital, as between the atoms. Most metals' empty p shells aren't projected on, so their neighbours' counts and shares take in part of that weight.", "The d shell of Sc is wide enough to take in part of the neighbours' states, so its weight in the filled states and at the Fermi level can be too high.", "These states are calculated without spin–orbit coupling, which would split Hf 5d.", "The remaining notes are on the crystal's structure and ground state.", "r²SCAN can give a metal moments that are too large, or that the real one lacks, and can choose the wrong order."], "caution": "The crystal's structure or ground state is in some doubt; see the notes after the results.", "structure": {"cell": {"a": 10.168, "b": 3.199, "c": 15.523, "beta": 109.17}, "sites": [["Sc", "2e", 0.0421, 0.25, 0.1083], ["Sc", "2e", 0.1498, 0.25, 0.7987], ["Sc", "2e", 0.247, 0.25, 0.5036], ["Sc", "2e", 0.4544, 0.25, 0.392], ["Sc", "2e", 0.5623, 0.25, 0.1015], ["Sc", "2e", 0.6572, 0.25, 0.8114], ["Hf", "2e", 0.8445, 0.25, 0.6832], ["Zr", "2e", 0.2449, 0.25, 0.9985], ["Zr", "2e", 0.3492, 0.25, 0.6995], ["Zr", "2e", 0.9399, 0.25, 0.3904]], "relaxed_in": "r²SCAN", "starting_structure": "a calculated one from the Alexandria database"}, "values": {"filled_shells": {"Sc 3d": {"electrons_per_atom": 1.8, "centre_eV": -0.93, "lower_mark_eV": -2.1, "upper_mark_eV": -0.2}, "Hf 5d": {"electrons_per_atom": 3.1, "centre_eV": -1.07, "lower_mark_eV": -2.3, "upper_mark_eV": -0.2}, "Zr 4d": {"electrons_per_atom": 3.3, "centre_eV": -1.11, "lower_mark_eV": -2.2, "upper_mark_eV": -0.2}}, "states_at_the_fermi_level_per_eV_per_atom": 1.12, "mean_states_per_eV_per_atom_in_ranges_from_the_fermi_level": {"−1.5 to 0 eV": 1.31, "−0.3 to 0 eV": 1.42, "0 to 0.3 eV": 1.03, "0 to 1.5 eV": 1.22}, "shares_at_the_fermi_level_percent": {"Sc 3d": 49, "Zr 4d": 28, "Hf 5d": 10, "the rest": 13}, "states_at_the_fermi_level_per_eV_per_atom_of_its_element": {"Sc 3d": 0.91, "Hf 5d": 1.12, "Zr 4d": 1.05}}, "ground_state": {"method": "r²SCAN", "program": "our DFT code", "energy_above_hull_meV_per_atom": 60, "magnetic_order": "ferromagnetic", "kind_of_order_is_decided_in_this_method": false}, "notes_on_the_results": {"notes": ["Within 1.5 eV of the Fermi level the density of states, per eV and atom and averaged over about 0.1 eV, is highest (1.88) at the upper end of that range. Within 1.5 eV of the Fermi level it is lowest (0.82) at +0.45 eV.", "The remaining notes are on the crystal's structure and ground state.", "The magnetic order is undecided, since the lowest states are too close to rank with confidence."]}, "run_times": {"this_property": ["Our DFT code, r²SCAN single point with density of states (20 atoms, 132 k-points, 735-point k-mesh for the density of states, spin-polarised): 9.8 min on 16 vCPUs (Intel Xeon)."]}}